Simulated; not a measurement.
{"material": "amorphous SiO₂/largely crystalline HfO₂ with an oxide layer of 50% Be and 50% Nb", "family": "dipole layers between amorphous silica and largely crystalline hafnia", "design": {"dopant": "Nb", "codopant": "Be", "share": 50}, "added_cations_1e14_per_cm2": {"Be": 3.63, "Nb": 3.63}, "method": "Learned potentials made this structure. NEP89 quenched the two films, and PET-MAD relaxed them, and then, with every mass set to 25 u, melted the middle of the stack at 5000 K, held it at 3200 K for 4.5 ps, cooled it to 1400 K in 9 ps and then to 100 K, and relaxed it. r²SCAN at 500 eV (PAW, Γ point, dipole correction) then relaxed it for up to 12 steps, towards 0.12 eV/Å. Atoms tagged 0 stayed where the potentials put them, and those tagged 2 moved as one body. The undoped stacks' and crystalline oxides' values were calculated beforehand in the DFT code, with the same PAW files. A threshold shift is the vacuum step of a blank, which is the same stack with a layer of HfO₂, less this stack's.", "check_against_measurements": "This method missed its check: for six elements, differences between mean shifts were 0.32 V off, where 0.25 was allowed and predicting no change gives 0.44. That supports a large change's direction, and not its size. The other quantities are unchecked. No measured shift was compared for Be. No measured shift was compared for Nb.", "limits": "There is no silicon channel, gate metal or fixed charge, and the layer was put at the interface by hand. The potentials have no explicit long-range electrostatics. PET-MAD's energies favour large dipoles more than r²SCAN's do, so it probably exaggerates differences between layers. The slab's free faces can set its gap. The melt's height is fixed by an assumed volume for each oxide, which the added thickness mostly repeats.", "note": "This is one small glass. Its step scatters from glass to glass by 0.6 to 1.2 V, depending on the layer, so only the mean of many is a prediction. A state's shares are as the DFT code divides it among the atoms, and another division would give other shares.", "zero_of_the_shifts": "The blank only adds HfO₂ to HfO₂, which should shift nothing, yet its vacuum step lies 0.26 ± 0.05 V from that of the stack with no layer, for an unknown cause. So the zero of these shifts is unsure by about that much, and those from the blank were mostly more negative than the measured ones. This layer's mean shift is negative from the blank and positive from the stack with no layer, so the calculation doesn't show which way it moves a threshold.", "threshold_shift_of_all_cells_V": {"mean": -0.103, "standard_error": 0.074, "cells": 126, "mean_from_the_stack_with_no_layer": 0.166}, "r2SCAN": {"vacuum_step_hafnia_less_silica_eV": -0.769, "slab_gap_eV": 2.476, "highest_filled_state_shares": {"O": 0.95, "Si": 0.0, "Hf": 0.05, "Be": 0.0, "Nb": 0.0}, "lowest_empty_state_shares": {"O": 0.31, "Si": 0.0, "Hf": 0.06, "Be": 0.0, "Nb": 0.63}, "threshold_shift_V": -1.159, "largest_force_left_eV_per_angstrom": 0.119, "dopants": {"Be": {"effective_coordination_number": 2.87, "oxygen_bond_angstrom": 1.558, "share_of_its_oxygens_on_Si": 0.55, "share_of_its_oxygens_on_Hf": 0.36}, "Nb": {"effective_coordination_number": 4.71, "oxygen_bond_angstrom": 1.944, "share_of_its_oxygens_on_Si": 0.14, "share_of_its_oxygens_on_Hf": 0.76}}, "Si_O_Si_bridges": 44, "oxygens_on_one_Si": 8, "O_O_bonds": 0}, "structure_from_the_learned_potentials": {"cell_angstrom": [10.5, 10.5, 29.0], "elements": "O O O O Si O O Si Si Si O O Si O O O O Si Si O O O O O Si Si O Si O O O O O Si Si Si O Si Si Si Si O O O O O O Si O O O O O O O O O O Si Si Si O O Si O O Si O O O Si O O O O O Hf O O Hf O O O O Hf O O O O O O O Hf O Hf O Hf O O Hf O O Hf Hf Hf Hf O Hf Hf O O Hf O O Hf O O O O O O Hf Hf O Hf O O O O O Hf Hf Hf O O Hf O Hf O O Hf O O O O O Be Be O O O O Nb O O Nb Nb O O Be O Nb O O O Be", "tags": "1011010000011000100100010110010101111111100011011001010111101110100100012111122221221221111122111222111211122112121221212111211212122222122112221111111111111111111111", "positions_angstrom": [[2.246, 7.607, 10.295], [8.428, 9.501, 7.641], [1.245, 2.511, 9.841], [10.106, 5.937, 16.123], [6.46, 1.243, 6.165], [8.831, 8.061, 12.287], [7.334, 5.438, 5.882], [0.918, 10.482, 6.679], [5.293, 10.36, 8.41], [8.407, 6.592, 6.34], [3.147, 2.494, 6.248], [0.086, 5.706, 13.479], [7.4, 8.058, 11.544], [2.041, 4.934, 6.218], [6.105, 4.55, 8.132], [6.341, 0.931, 7.757], [5.306, 0.01, 9.973], [0.314, 2.493, 8.492], [7.405, 8.448, 8.337], [1.036, 9.981, 10.646], [0.814, 1.424, 7.402], [8.409, 8.034, 5.51], [5.873, 8.886, 7.948], [4.983, 5.091, 10.49], [0.693, 5.272, 7.086], [5.109, 9.785, 12.43], [5.067, 0.927, 12.138], [3.574, 0.929, 6.293], [9.287, 2.164, 8.885], [5.079, 2.639, 9.888], [3.861, 0.274, 7.769], [4.739, 9.67, 14.001], [2.281, 0.068, 5.781], [0.116, 9.489, 9.388], [2.733, 7.865, 11.829], [1.13, 5.404, 12.279], [2.427, 6.386, 12.51], [0.91, 6.85, 9.744], [8.873, 1.388, 10.245], [9.567, 6.226, 14.585], [1.033, 10.215, 12.264], [7.872, 6.982, 7.832], [10.147, 10.115, 5.73], [5.003, 0.852, 5.495], [6.636, 9.341, 12.215], [10.232, 7.942, 9.599], [0.218, 3.897, 7.751], [5.726, 1.412, 10.714], [1.605, 1.242, 12.305], [9.927, 5.966, 6.315], [1.153, 6.205, 8.313], [6.501, 6.748, 11.839], [7.592, 0.254, 5.504], [1.866, 8.915, 12.766], [3.555, 4.084, 8.259], [7.343, 1.505, 10.694], [4.161, 8.622, 11.743], [7.032, 4.2, 12.136], [0.889, 2.433, 11.438], [6.264, 4.364, 6.5], [5.826, 5.261, 11.932], [9.315, 10.382, 9.82], [0.466, 5.754, 10.844], [4.898, 4.13, 9.172], [9.792, 2.03, 11.456], [6.743, 2.852, 6.05], [3.355, 4.049, 6.633], [1.322, 3.79, 12.22], [0.94, 9.397, 7.883], [4.732, 4.597, 5.944], [8.635, 9.6, 6.032], [7.464, 8.347, 9.945], [4.55, 9.563, 21.69], [6.034, 0.818, 19.65], [10.255, 10.149, 13.387], [5.934, 4.18, 19.251], [9.563, 4.505, 17.706], [7.319, 0.817, 23.45], [2.021, 9.561, 21.484], [0.779, 2.563, 23.072], [7.319, 7.819, 23.461], [9.481, 7.863, 14.83], [7.319, 4.312, 23.456], [4.876, 4.317, 23.498], [4.432, 4.537, 17.95], [4.876, 7.811, 23.501], [4.555, 2.565, 21.685], [8.328, 7.771, 19.908], [8.933, 2.388, 17.902], [8.466, 4.444, 19.587], [3.182, 4.347, 19.775], [9.435, 0.96, 15.866], [6.024, 2.564, 23.078], [9.798, 9.563, 21.693], [6.776, 5.819, 16.047], [3.131, 6.091, 17.813], [7.243, 2.514, 19.308], [4.877, 0.816, 23.501], [7.27, 6.072, 21.5], [6.023, 9.563, 23.082], [0.257, 6.908, 18.443], [5.826, 7.889, 19.661], [9.972, 0.611, 18.142], [0.774, 6.064, 23.074], [1.878, 2.436, 19.351], [2.487, 9.94, 16.45], [3.432, 1.286, 19.794], [3.436, 7.814, 21.969], [6.019, 6.064, 23.082], [0.717, 4.22, 18.916], [0.612, 9.094, 16.774], [8.683, 7.815, 21.983], [3.081, 7.564, 19.854], [7.269, 9.565, 21.496], [7.081, 6.197, 19.413], [4.553, 6.066, 21.682], [10.131, 4.317, 23.503], [3.287, 2.862, 17.56], [2.072, 7.817, 23.448], [0.528, 3.48, 16.308], [9.799, 6.067, 21.688], [1.879, 5.948, 19.41], [4.6, 0.865, 18.229], [3.236, 9.724, 18.288], [3.439, 4.315, 21.966], [0.439, 1.16, 19.721], [8.102, 5.516, 14.348], [2.026, 2.566, 21.484], [6.536, 7.832, 15.537], [2.072, 4.311, 23.441], [4.272, 7.922, 18.303], [3.441, 0.814, 21.967], [8.687, 4.316, 21.981], [10.132, 0.815, 23.501], [9.802, 2.567, 21.689], [0.778, 9.561, 23.073], [8.468, 0.676, 19.711], [8.689, 0.815, 21.978], [2.072, 0.812, 23.438], [5.684, 6.283, 17.781], [7.188, 9.483, 19.402], [2.023, 6.07, 21.488], [10.13, 7.812, 23.505], [7.274, 2.57, 21.495], [6.84, 0.374, 15.528], [3.052, 3.568, 14.832], [4.332, 4.445, 14.503], [9.422, 8.743, 13.479], [1.482, 0.847, 15.038], [7.839, 4.096, 16.593], [5.126, 4.682, 15.901], [8.208, 6.4, 17.615], [2.019, 2.535, 15.945], [6.305, 2.089, 17.469], [1.468, 1.168, 17.517], [7.772, 2.028, 16.002], [9.825, 7.794, 17.141], [8.784, 9.298, 17.873], [3.861, 8.432, 16.219], [10.461, 0.514, 14.761], [4.893, 5.092, 13.253], [5.593, 9.436, 15.654], [7.708, 2.817, 14.37], [5.773, 9.564, 17.737], [4.074, 0.632, 16.208], [7.657, 4.108, 13.483]]}, "structure_after_r2SCAN": {"cell_angstrom": [10.5, 10.5, 29.0], "elements": "O O O O Si O O Si Si Si O O Si O O O O Si Si O O O O O Si Si O Si O O O O O Si Si Si O Si Si Si Si O O O O O O Si O O O O O O O O O O Si Si Si O O Si O O Si O O O Si O O O O O Hf O O Hf O O O O Hf O O O O O O O Hf O Hf O Hf O O Hf O O Hf Hf Hf Hf O Hf Hf O O Hf O O Hf O O O O O O Hf Hf O Hf O O O O O Hf Hf Hf O O Hf O Hf O O Hf O O O O O Be Be O O O O Nb O O Nb Nb O O Be O Nb O O O Be", "tags": "1011010000011000100100010110010101111111100011011001010111101110100100012111122221221221111122111222111211122112121221212111211212122222122112221111111111111111111111", "positions_angstrom": [[2.3, 7.608, 10.199], [8.428, 9.501, 7.641], [1.296, 2.494, 9.79], [10.256, 5.866, 15.964], [6.46, 1.243, 6.165], [8.877, 8.008, 12.211], [7.334, 5.438, 5.882], [0.918, 10.482, 6.679], [5.293, 10.36, 8.41], [8.407, 6.592, 6.34], [3.147, 2.494, 6.248], [0.339, 5.691, 13.42], [7.438, 8.073, 11.51], [2.041, 4.934, 6.218], [6.105, 4.55, 8.132], [6.341, 0.931, 7.757], [5.364, 0.032, 9.968], [0.314, 2.493, 8.492], [7.405, 8.448, 8.337], [1.138, 9.968, 10.554], [0.814, 1.424, 7.402], [8.409, 8.034, 5.51], [5.873, 8.886, 7.948], [4.97, 5.103, 10.471], [0.693, 5.272, 7.086], [5.148, 9.798, 12.324], [5.122, 0.951, 12.116], [3.574, 0.929, 6.293], [9.287, 2.164, 8.885], [5.119, 2.649, 9.874], [3.861, 0.274, 7.769], [4.653, 9.615, 13.849], [2.281, 0.068, 5.781], [0.138, 9.482, 9.371], [2.859, 7.843, 11.704], [1.323, 5.372, 12.191], [2.635, 6.344, 12.367], [0.936, 6.861, 9.728], [8.922, 1.398, 10.26], [9.726, 6.167, 14.438], [1.153, 10.174, 12.162], [7.872, 6.982, 7.832], [10.147, 10.115, 5.73], [5.003, 0.852, 5.495], [6.689, 9.344, 12.225], [10.247, 7.942, 9.615], [0.218, 3.897, 7.751], [5.783, 1.44, 10.703], [1.712, 1.205, 12.199], [9.927, 5.966, 6.315], [1.153, 6.205, 8.313], [6.525, 6.772, 11.746], [7.592, 0.254, 5.504], [1.978, 8.865, 12.664], [3.555, 4.084, 8.259], [7.396, 1.508, 10.714], [4.252, 8.642, 11.552], [7.166, 4.23, 11.907], [0.98, 2.413, 11.386], [6.264, 4.364, 6.5], [5.929, 5.264, 11.829], [9.367, 10.39, 9.849], [0.552, 5.75, 10.825], [4.898, 4.13, 9.172], [9.872, 2.056, 11.446], [6.743, 2.852, 6.05], [3.355, 4.049, 6.633], [1.488, 3.761, 12.126], [0.94, 9.397, 7.883], [4.732, 4.597, 5.944], [8.635, 9.6, 6.032], [7.49, 8.41, 9.93], [4.649, 9.51, 21.392], [6.123, 0.748, 19.36], [10.339, 10.082, 13.216], [6.046, 4.099, 18.989], [9.67, 4.39, 17.437], [7.418, 0.764, 23.152], [2.12, 9.509, 21.186], [0.878, 2.511, 22.774], [7.418, 7.767, 23.164], [9.62, 7.806, 14.693], [7.418, 4.26, 23.158], [4.975, 4.265, 23.2], [4.526, 4.464, 17.728], [4.975, 7.759, 23.203], [4.654, 2.513, 21.387], [8.434, 7.714, 19.605], [9.04, 2.309, 17.608], [8.579, 4.377, 19.29], [3.277, 4.294, 19.503], [9.513, 0.893, 15.613], [6.123, 2.511, 22.781], [9.897, 9.51, 21.395], [6.851, 5.736, 15.778], [3.225, 6.025, 17.534], [7.354, 2.437, 19.019], [4.976, 0.763, 23.203], [7.369, 6.02, 21.203], [6.122, 9.51, 22.784], [0.358, 6.921, 18.251], [5.929, 7.837, 19.366], [10.1, 0.516, 17.867], [0.873, 6.011, 22.777], [1.968, 2.383, 19.072], [2.599, 9.834, 16.173], [3.518, 1.224, 19.506], [3.535, 7.761, 21.672], [6.118, 6.012, 22.784], [0.832, 4.174, 18.605], [0.665, 9.125, 16.623], [8.782, 7.763, 21.685], [3.178, 7.512, 19.562], [7.368, 9.512, 21.199], [7.193, 6.145, 19.125], [4.652, 6.013, 21.384], [10.23, 4.265, 23.205], [3.39, 2.8, 17.306], [2.171, 7.764, 23.15], [0.644, 3.378, 15.996], [9.898, 6.015, 21.391], [1.977, 5.904, 19.126], [4.679, 0.808, 17.951], [3.337, 9.654, 18.009], [3.538, 4.262, 21.669], [0.523, 1.118, 19.448], [8.285, 5.457, 14.127], [2.125, 2.514, 21.186], [6.634, 7.75, 15.234], [2.172, 4.258, 23.143], [4.368, 7.841, 18.022], [3.54, 0.761, 21.669], [8.786, 4.263, 21.684], [10.231, 0.763, 23.203], [9.901, 2.515, 21.391], [0.877, 9.509, 22.776], [8.569, 0.615, 19.414], [8.788, 0.762, 21.681], [2.171, 0.759, 23.14], [5.783, 6.204, 17.52], [7.268, 9.434, 19.119], [2.122, 6.018, 21.19], [10.229, 7.759, 23.208], [7.374, 2.517, 21.197], [6.902, 0.32, 15.222], [3.202, 3.44, 14.566], [4.468, 4.327, 14.362], [9.518, 8.694, 13.358], [1.568, 0.744, 14.797], [7.931, 4.021, 16.312], [5.238, 4.535, 15.73], [8.286, 6.339, 17.315], [2.149, 2.43, 15.687], [6.42, 2.014, 17.182], [1.576, 1.121, 17.258], [7.864, 1.971, 15.719], [9.903, 7.752, 16.937], [8.815, 9.242, 17.589], [3.961, 8.331, 15.965], [10.556, 0.454, 14.559], [5.112, 5.074, 13.213], [5.708, 9.355, 15.396], [7.832, 2.764, 14.088], [5.859, 9.504, 17.427], [4.112, 0.602, 15.954], [7.829, 4.083, 13.24]]}, "run_times": ["melt and quench of 2 cells with the learned potential PET-MAD, 64 runs (166 atoms): 3,505 to 8,430 s each on 4 vCPUs (AMD EPYC).", "r²SCAN relaxation, 128 runs (166 atoms): 115 to 928 s each on 16 vCPUs (AMD EPYC, Intel Xeon).", "HSE06 single point, 4 runs (166 atoms): 408 to 660 s each on 16 vCPUs (AMD EPYC, Intel Xeon)."]}